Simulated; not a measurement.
{"formula": "LaY2PdPt2Sn3", "space_group": "Amm2", "property": "electric field gradients and quadrupole couplings", "method": {"name": "r²SCAN", "program": "our DFT code", "known_error": "These runs use's own PAW data, which differ from the ground state's."}, "notes": ["The gradients are for atoms at rest. Vzz is the tensor's principal value of largest size. A coupling is the size of eQVzz/h, for the isotope's tabulated quadrupole moment Q (Stone, IAEA, INDC(NDS)-0833, 2021). A site's number counts its element's sites in the structure's order.", "Spin–orbit coupling is left out, which can move the gradients at and beside Pt and Sn. In our tests it moved some heavy elements' by next to nothing, and Bi's in Bi₂Se₃ by over half.", "We haven't compared a gradient at Pt with measurement, so the known error doesn't cover it."], "caution": "Some of these results are doubtful; see the notes after them.", "values": {"sites": {"La": {"Vzz_1e21_V_per_m2": 5.24, "asymmetry": 0.25, "isotope": "139La", "quadrupole_coupling_size_MHz": 26.1, "highest_NQR_line_MHz": 5.56}, "Y": {"Vzz_1e21_V_per_m2": 3.44, "asymmetry": 0.42}, "Pd": {"Vzz_1e21_V_per_m2": 1.26, "asymmetry": 0.08, "isotope": "105Pd", "quadrupole_coupling_size_MHz": 20.1, "highest_NQR_line_MHz": 6.01}, "Pt": {"Vzz_1e21_V_per_m2": 30.4, "asymmetry": 0.0, "Vzz_axis": "along a"}, "Sn1": {"Vzz_1e21_V_per_m2": 8.04, "asymmetry": 0.86}, "Sn2": {"Vzz_1e21_V_per_m2": 10.5, "asymmetry": 0.18}}}, "structure": {"cell": {"a": 4.087, "b": 13.117, "c": 7.542}, "sites": [["La", "2a", 0, 0, 0], ["Y", "4d", 0, 0.2052, 0.3825], ["Pd", "2a", 0, 0, 0.5808], ["Pt", "4e", 0.5, 0.1704, 0.0864], ["Sn", "2b", 0.5, 0, 0.3355], ["Sn", "4e", 0.5, 0.129, 0.7099]], "relaxed_in": "r²SCAN", "starting_structure": "a calculated one from the Open Quantum Materials Database"}, "ground_state": {"method": "r²SCAN", "program": "our DFT code", "energy_above_hull_meV_per_atom": 15, "magnetic_order": "none"}, "notes_on_the_results": {"notes": ["By Löwdin's projections in our DFT code, Pt's d orbitals hold 9.05 electrons, and dxy + dx²−y² − (dxz + dyz)/2 − dz² is 0.00, with z along the axis of Vzz. These counts move charge from anions to cations, so they compare only between sites with like neighbours, and to about 0.03 electron. A positive imbalance makes Vzz more positive, but uneven p orbitals, which aren't counted, often outweigh it.", "The gradient at Pd and Pt is what is left of large parts that cancel. In our repeats of gradients over 0.3 × 10²¹ V/m² that passed our other checks, our DFT code's and VASP's sizes differed by over a quarter at 3 of 36 sites of Pd.", "At La, Y, Pd, Sn1 and Sn2, a coarser mesh of k-points may change the gradient by up to a quarter, or by 0.04 × 10²¹ V/m² where it is small.", "Where the asymmetry is near 1, Vzz's sign and axis say little."]}, "run_times": {"this_property": ["Our DFT code, r²SCAN single point with electric field gradients (9 atoms, 1,920 k-points): 2.8 min on 4 vCPUs (Intel Xeon).", "Our DFT code, r²SCAN single point with electric field gradients on a coarser k-mesh as a check (9 atoms, 1,040 k-points): 3.2 min on 4 vCPUs (Intel Xeon).", "Our DFT code, r²SCAN single point (9 atoms, 480 k-points): 49 s on 4 vCPUs (AMD EPYC).", "Together these used 28 vCPU-minutes."]}}